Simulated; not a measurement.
{"material": "Al0.75Sc0.25N with Hf on 6.25% of the cation sites and compensating vacancies on 2.08% of the cation sites, as a (0001) film at 0% biaxial strain", "series": ["Al0.75Sc0.25N with 3 X on cation sites and 1 cation vacancy, in a cell of 48 formula units, as a film at 0% strain: the element X changes", "Al0.75Sc0.25N with 3 Hf on cation sites and 1 cation vacancy, in a cell of 48 formula units, as a film: the strain changes"], "method": "Plane-wave PAW DFT in our DFT code, with static nuclei, in a neutral periodic cell of 48 formula units, Al32Sc12Hf3N48. Structures were searched with the learned potential PET-MAD, which also proposed the steps, and relaxed on r²SCAN+rVV10's forces at the k-point (¼, ¼, ¼). Values in r²SCAN, PBEsol and LDA are each relaxed again in that functional, on its own lattice, and HSE06's are single points on the r²SCAN+rVV10 structures. Energies, gaps and charges are taken on four k-points that include Γ, after a search for lower electronic states, which also tries spin in the main method, and in the others if the gap is narrow. A gap is between the last filled and the first empty level there, a defect's included. The smooth cutoff is centred at 570 eV, or 510 eV in HSE06. The film is a bulk cell with no surfaces, whose plane is held at this strain from the same composition's stress-free wurtzite phase (positive is tensile). Its height is free. The cations are in one fixed quasi-random arrangement. Coordinations are Hoppe's effective ones, with their weighted bond lengths. PET-MAD tried each compensating vacancy or guest anion on each site in turn, separately in each stress-free phase. The layered structure is the wurtzite's own cell, relaxed with each column's mean buckling held at zero, so it needn't be a minimum. Two cells' levels are lined up by the mean electrostatic potential at their N atoms. There is no vibrational, surface or interface energy.", "known_errors": ["The checks against measurements give mean differences, for r²SCAN+rVV10 unless another method is named. Our marks were set beforehand. A value's is in brackets, and changes between compositions or stresses have to be within 50% of their size, with 80% going the right way.", "The lattice constant a, against AlScN and GaScN films: 0.8% off on 13 values (mark 1%); the changes are 31% off; 9 of 9 go the right way. This met our marks.", "The ratio c/a, against AlScN, AlBN, GaScN and ZnMgO films: 0.9% off on 20 values (mark 1.5%); the changes are 33% off; 12 of 12 go the right way. This met our marks.", "The HSE06 gap, against AlScN, AlBN, AlYN and ZnMgO films: 12% off on 13 values (mark 10%); the changes are 39% off; 7 of 8 go the right way. This missed our marks.", "The dopant's share past which rock salt is lower than wurtzite, against where it first appears in films: 33% off on 4 values (mark 25%). This missed our marks. It's 49% against 35 to 40% in AlScN, 37% against 58% in ZnMgO, and 19% against 30% in AlCrN.", "Other dopants weren't checked, nor the effects of vacancies or strain.", "VASP's r²SCAN+rVV10 differs by 1% on 7 energies (of 339 meV per formula unit on average).", "In undoped crystals, on 33 energies (of 350 meV per formula unit on average), the differences from the RPA are 3% for r²SCAN+rVV10, 5% for r²SCAN, 9% for PBEsol, 6% for LDA and 4% for HSE06.", "A doped cell's stress-free phases are searched twice, the second time harder. So a lower form may remain.", "Another quasi-random arrangement of the dopants changed 36 energies between phases by 5% on average, and 27 meV per formula unit at most."], "energy_over_the_wurtzite_phase_meV_per_formula_unit": {"layered hexagonal (held flat)": {"r²SCAN+rVV10": 196.7, "r²SCAN": 205.7, "PBEsol": 155.8, "LDA": 151.8, "HSE06": 196.5, "methods_agree_on_the_sign": "yes"}}, "lowest_of_these": {"r²SCAN+rVV10": "wurtzite", "r²SCAN": "wurtzite", "PBEsol": "wurtzite", "LDA": "wurtzite", "HSE06": "wurtzite"}, "changes": {"from": "Al0.75Sc0.25N with Hf on 6.25% of the cation sites and compensating vacancies on 2.08% of the cation sites, stress-free", "the layered hexagonal (held flat) phase's energy over the wurtzite phase's, in meV per formula unit": {"r²SCAN+rVV10": 115.6, "r²SCAN": 115.6, "PBEsol": 107.9, "LDA": 110.4, "HSE06": 117.1, "methods_agree_on_the_sign": "yes"}, "the wurtzite phase's gap, in eV": {"r²SCAN+rVV10": 0.0, "r²SCAN": 0.0, "PBEsol": 0.0, "LDA": 0.0, "HSE06": 0.0, "methods_agree_on_the_sign": "too close to tell"}, "the wurtzite phase's last filled and first empty levels, in eV": {"HSE06": [0.0, 0.0]}}, "phases": {"wurtzite": {"search": "PET-MAD relaxed 17 starts, of which 17 kept this phase, and r²SCAN+rVV10 refined 1.", "r²SCAN+rVV10": {"a_A": 3.274, "c_A": 4.925, "c_over_a": 1.505, "mean_u": 0.4039, "least_and_most_buckling_of_a_column_A": [0.06, 0.59], "volume_per_cation_site_A3": 22.86, "by_element": {"Al": {"coordination": 4.0, "bond_A": 1.902, "bader_charge_e": 2.5}, "Sc": {"coordination": 4.0, "bond_A": 2.085, "bader_charge_e": 1.89}, "Hf": {"coordination": 4.5, "bond_A": 2.086, "bader_charge_e": 2.36}, "N": {"coordination": 3.7, "bond_A": 1.942, "bader_charge_e": -2.28}}, "mean_stress_in_the_plane_GPa": 0.0}, "r²SCAN": {"a_A": 3.276, "c_A": 4.942}, "PBEsol": {"a_A": 3.282, "c_A": 4.902}, "LDA": {"a_A": 3.258, "c_A": 4.85}, "gap_eV": {"r²SCAN+rVV10": 2.86, "r²SCAN": 2.88, "PBEsol": 2.48, "LDA": 2.46, "HSE06": 3.69}, "lowest_sites_found": [{"what": "cation vacancy", "bonded_sites": ["N", "N", "N", "N"], "nearest_dopant_A": 3.1}]}, "layered hexagonal (held flat)": {"r²SCAN+rVV10": {"a_A": 3.274, "c_A": 4.496, "c_over_a": 1.373, "mean_u": 0.5, "least_and_most_buckling_of_a_column_A": [0.0, 0.0], "volume_per_cation_site_A3": 20.86, "by_element": {"Al": {"coordination": 3.6, "bond_A": 1.865, "bader_charge_e": 2.52}, "Sc": {"coordination": 4.4, "bond_A": 2.052, "bader_charge_e": 1.86}, "Hf": {"coordination": 4.5, "bond_A": 2.038, "bader_charge_e": 2.33}, "N": {"coordination": 3.6, "bond_A": 1.912, "bader_charge_e": -2.29}}, "mean_stress_in_the_plane_GPa": -21.0}, "r²SCAN": {"a_A": 3.276, "c_A": 4.514}, "PBEsol": {"a_A": 3.282, "c_A": 4.471}, "LDA": {"a_A": 3.258, "c_A": 4.42}, "gap_eV": {"r²SCAN+rVV10": 1.96, "r²SCAN": 1.99, "PBEsol": 1.54, "LDA": 1.47, "HSE06": 2.72}, "last_filled_and_first_empty_levels'_shifts_from_the_wurtzite_phase_eV": {"HSE06": [0.68, -0.29]}}}, "r²SCAN+rVV10_structure_of_the_wurtzite_phase": {"cell_A": [[9.821, 0.0, 0.0], [0.0, 11.34, 0.0], [0.0, 0.0, 9.851]], "fractional_positions": {"Al": "0.9993 0.0042 0.0050; 0.1610 0.2508 0.0032; 0.9998 0.1627 0.2536; 0.1641 0.4062 0.2497; 0.9963 0.9998 0.5050; 0.1523 0.2533 0.5030; 0.9969 0.1631 0.7570; 0.1647 0.4177 0.7564; 0.0004 0.4913 0.0003; 0.1573 0.9225 0.2580; 0.0066 0.4987 0.5045; 0.1596 0.7546 0.5140; 0.9920 0.6688 0.7559; 0.1604 0.9221 0.7523; 0.3297 0.1719 0.2660; 0.5022 0.4065 0.2684; 0.5076 0.2419 0.4999; 0.3324 0.4954 0.0083; 0.5000 0.7560 0.0020; 0.5067 0.9233 0.2610; 0.5121 0.7572 0.5054; 0.5013 0.9155 0.7491; 0.8394 0.2450 0.0060; 0.6672 0.1607 0.2569; 0.6734 0.9976 0.5084; 0.8377 0.2340 0.5042; 0.6730 0.1577 0.7529; 0.8354 0.7574 0.0009; 0.8337 0.9248 0.2591; 0.8306 0.7549 0.5066; 0.6745 0.6817 0.7520; 0.8420 0.9175 0.7512", "Sc": "0.1619 0.7522 0.9795; 0.3284 0.0040 0.0060; 0.4988 0.2524 0.9965; 0.3296 0.9931 0.4861; 0.3259 0.1678 0.7314; 0.5072 0.4186 0.7097; 0.3353 0.6742 0.2433; 0.3290 0.4983 0.4804; 0.3379 0.6668 0.7395; 0.6722 0.9954 0.9924; 0.8255 0.4087 0.2734; 0.6636 0.6695 0.2523", "Hf": "0.0001 0.6686 0.2457; 0.8391 0.4126 0.7135; 0.6695 0.5029 0.9746", "N": "0.9982 0.0024 0.1979; 0.1641 0.2447 0.1981; 0.0012 0.1589 0.4452; 0.1503 0.4091 0.4380; 0.0012 0.0032 0.6967; 0.1404 0.2606 0.6948; 0.0003 0.1659 0.9504; 0.1665 0.4170 0.9514; 0.0054 0.4921 0.1936; 0.1623 0.7661 0.1921; 0.0004 0.6655 0.4550; 0.1439 0.9083 0.4478; 0.0143 0.5121 0.6979; 0.1505 0.7575 0.7131; 0.9811 0.6543 0.9525; 0.1542 0.9281 0.9426; 0.3302 0.0041 0.2291; 0.4995 0.2426 0.2133; 0.3253 0.1775 0.4632; 0.4982 0.4004 0.4600; 0.3308 0.9853 0.7003; 0.5174 0.2362 0.6947; 0.3184 0.1752 0.9432; 0.4880 0.4237 0.9372; 0.3331 0.4852 0.2092; 0.4988 0.7706 0.1920; 0.3325 0.6892 0.4637; 0.5171 0.9179 0.4512; 0.3183 0.4932 0.6905; 0.5161 0.7571 0.6972; 0.3448 0.6592 0.9623; 0.4941 0.9106 0.9397; 0.6685 0.0007 0.2045; 0.8329 0.2360 0.2002; 0.6716 0.1590 0.4494; 0.8546 0.3996 0.4859; 0.6716 0.9944 0.7058; 0.8331 0.2274 0.6952; 0.6803 0.1711 0.9436; 0.8491 0.4027 0.9435; 0.6536 0.4888 0.1911; 0.8377 0.7670 0.1929; 0.6717 0.6887 0.4500; 0.8364 0.9195 0.4522; 0.6793 0.5182 0.7461; 0.8387 0.7556 0.6994; 0.6687 0.6878 0.9536; 0.8528 0.9127 0.9420"}}, "run_times": ["one phase's search with PET-MAD, and its r²SCAN+rVV10 relaxations in our DFT code (95 atoms): 389 s on 4 vCPUs (AMD EPYC).", "one phase's search with PET-MAD, and its r²SCAN+rVV10 relaxations in our DFT code (95 atoms): 400 s on 8 vCPUs (AMD EPYC).", "one phase's r²SCAN+rVV10 relaxations in our DFT code as a clamped film, with starts and steps from PET-MAD (95 atoms): 174 s on 8 vCPUs (Intel Xeon).", "one route's r²SCAN+rVV10 relaxations and elastic bands in our DFT code, with starts and steps from PET-MAD (95 atoms): 912 s on 8 vCPUs (AMD EPYC 9755).", "r²SCAN+rVV10 single points in our DFT code, with a search for lower electronic states and Bader charges (95 atoms): 530 s on 8 vCPUs (AMD EPYC 9755).", "the phases, bands and saddle relaxed again in r²SCAN, in our DFT code, with steps from PET-MAD (95 atoms): 483 s on 8 vCPUs (AMD EPYC 9755).", "r²SCAN single points in our DFT code, with a search for lower electronic states (95 atoms): 210 s on 8 vCPUs (AMD EPYC 9755).", "the phases, bands and saddle relaxed again in PBEsol, in our DFT code, with steps from PET-MAD (95 atoms): 411 s on 8 vCPUs (AMD EPYC 9755).", "PBEsol single points in our DFT code, with a search for lower electronic states (95 atoms): 53 s on 8 vCPUs (AMD EPYC 9755).", "the phases, bands and saddle relaxed again in LDA, in our DFT code, with steps from PET-MAD (95 atoms): 370 s on 8 vCPUs (AMD EPYC 9755).", "LDA single points in our DFT code, with a search for lower electronic states (95 atoms): 58 s on 8 vCPUs (AMD EPYC 9755).", "HSE06 single points in our DFT code, with a search for lower electronic states (95 atoms): 29 s on one H100."]}